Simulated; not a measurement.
{"formula": "Zr3Fe8Sn", "space_group": "R3m", "property": "plasma frequency and Fermi velocity", "method": {"name": "r²SCAN", "program": "The DFT code and BoltzTraP2 26.3.1", "known_error": "In our tests on 28 metals, its plasma frequencies missed the measured ones by 13% in the median and were mostly too high, most of all in the magnets Fe and FeSn, at 1.7 and 2.6 times the measured."}, "notes": ["BoltzTraP2 interpolated the bands from 826 irreducible k-points. The sums over the Fermi surface are at 300 K, without spin–orbit coupling. The plasma frequency is Drude's, unscreened. All electrons are taken to have one mean free path λ, which isn't calculated. Correlations that make electrons heavier are left out.", "These are the figures of the magnetic order that is given, and can change much with that order.", "The remaining notes are on the crystal's structure and ground state.", "r²SCAN puts the magnetic metals Cr, Fe and Co too low in energy beside many of their compounds, so one that has been made can seem unstable, most of all where that element is among its competing phases.", "r²SCAN can give a metal moments that are too large, or that the real one lacks, and can choose the wrong order."], "structure": {"cell": {"a": 5.005, "c": 24.569}, "sites": [["Zr", "3a", 0, 0, 0], ["Zr", "3a", 0, 0, 0.1263], ["Zr", "3a", 0, 0, 0.503], ["Fe", "3a", 0, 0, 0.3137], ["Fe", "3a", 0, 0, 0.8135], ["Fe", "9b", 0.1663, 0.8337, 0.3974], ["Fe", "9b", 0.1675, 0.8325, 0.8963], ["Sn", "3a", 0, 0, 0.6269]], "relaxed_in": "r²SCAN", "starting_structure": "a calculated one from the Alexandria database"}, "values": {"plasma_frequency_eV": 1.92, "rms_fermi_velocity_1e5_m_per_s": 2.52, "resistivity_times_mean_free_path_1e-16_ohm_m2": 36.7, "lowest_plasma_frequency_eV": 1.91, "highest_plasma_frequency_eV": 1.95, "resistivity_times_mean_free_path_along_best_axis_1e-16_ohm_m2": 35.6, "resistivity_times_mean_free_path_along_worst_axis_1e-16_ohm_m2": 37.3, "spin_polarisation_of_current_percent": 12}, "ground_state": {"method": "r²SCAN", "program": "dft", "energy_above_hull_meV_per_atom": 36, "magnetic_order": "ferrimagnetic"}, "notes_on_the_results": {"notes": ["The plasma frequency is 1.91 eV in the ab plane and 1.95 along c, with a root mean square of 1.92.", "The resistivity times λ is 37.3 × 10⁻¹⁶ Ω m² in the ab plane and 35.6 along c, with a harmonic mean of 36.7.", "The mean plasma frequency is 1.44 eV for the majority spin and 1.27 eV for the minority spin, which add in squares. In these sums the two spins have 0.15 and 0.18 states per eV and atom, with root-mean-square velocities of 2.81 and 2.25 × 10⁵ m/s. With one relaxation time, the current's spin polarisation is 12%, in favour of the majority spin."]}, "run_times": {"this_property": ["r²SCAN single point with band energies, 9 runs (12 atoms, 512 k-points, spin-polarised): from 28 s (bands at 58 k-points) to 81 s (bands at 320 k-points) on 16 vCPUs (AMD EPYC), summing to 8.7 min.", "BoltzTraP2, band interpolation and Boltzmann transport, 4 runs (12 atoms, 14 bands): from 5 s (58 irreducible k-points) to 10 s (826 irreducible k-points) on 4 vCPUs (AMD EPYC), summing to 26 s.", "Together these used 2.4 vCPU-hours."]}}